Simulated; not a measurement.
{"material": "Ca3Tl5", "space_group": "Cmcm (63)", "method": "Plane-wave PAW DFT in our DFT code, on a perfect, fully ordered crystal, which may really be disordered, or stable only at another pressure or temperature. The main method, r²SCAN, relaxed it at 0 K within its space group, and searched its primitive cell for a lower electronic or magnetic state. Its Fermi surface is in r²SCAN, PBEsol, LAK (the meta-GGA of Lebeda, Aschebrock and Kümmel), HSE06 and r²SCAN with spin–orbit coupling, all from that structure and any moments, with no further search. Spin–orbit coupling is left out unless it's named. The interpolated bands were cut into sheets at a row of energies, for a thermal mean at 295 K, and Chambers's formula was summed over the electrons' semiclassical orbits on them, without magnetic breakdown. Except in any section on phonons, the scattering isn't calculated. Every state is assumed to have either the same mean free path λ or the same relaxation time, whose size then cancels from the weak-field Hall coefficient. In r²SCAN, PBEsol, LAK, HSE06 and r²SCAN with spin–orbit coupling the sheets are the program's coarser ones, since the run with the usual ones failed. The Hall tensors for assumed scattering in r²SCAN, PBEsol, LAK, HSE06 and r²SCAN with spin–orbit coupling, at 295 K, and any bands' parts of them, come instead from further runs, in which our own code summed the weak-field limit of Chambers's formula over the sheets' triangles, with no orbits. Those sheets were cut at the usual accuracy, though in HSE06 and r²SCAN with spin–orbit coupling without the program's optional refinement.", "definitions": "The Hall tensor R is that of E = (R B) × J, and is negative for electrons. Its mean is a third of its trace. The Hall density is 1/|eR|, from that mean, and counts the carriers only for a single round pocket. ρλ is the resistivity times an equal path, and its mean is that of the mean conductivity. The Hall mobility is the size of the mean R over the mean resistivity, so in an anisotropic metal it mixes directions. It's left out where the anisotropy is extreme, or puts it above the mobility for every choice of axes. The ballistic conductance is per area of the named plane. x lies along a, y in the plane of a and b, and z at right angles to both.", "tests": "Our tests, as shares of a Hall tensor's largest component (or of 0.5e-10 m³/C, if that is more), for assumed scattering: in the main method, finer meshes and sheets moved about 4,000 metals' tensors at 0 K by a median 0.3%, about one in 100 by over 10%, and the worst by 56%. Our own sum over the triangles stands in for the orbits where the usual sheets failed, where ρλ differs over tenfold between directions, or where the tensors at 0 and 295 K lie very far apart. In PBEsol, VASP with BoltzTraP2 repeated 131 cells of up to 8 atoms within a median 2.5% for equal paths and 5% for equal times, though a tenth were over about 20% off, and the worst 73%. The finer settings moved the mean transverse magnetoresistance at 100 T nm by a median 0.3% of itself and up to 20%, where it's over 0.001%. HSE06's k-mesh is twice as coarse as the others', and neither it nor the phonons' meshes were tested.", "lab_check": "Our Hall coefficients missed their lab check, which was fixed beforehand for equal paths. In 15 nonmagnetic compounds at room temperature, two of them silicides and none an aluminide, the main method's differed from the measured ones by a median 59%, with one sign wrong, and 5 of 14 elements' signs were wrong too. For equal times the compounds' differed by 57%, with no sign wrong. With the phonons' own scattering they differed by 39%, with no sign wrong, in the 14 that gave a value. Most of the measurements are of films or were read off figures, and three doubtful ones were left out. Other studies of three of our worst misses, which we looked for only afterwards, differ from those used by up to tenfold and lie nearer to ours, so these figures may overstate our errors up to twofold.", "series": ["The Ca–Tl system: Hall coefficients", "Crystals in Cmcm with 2+4+4 Tl and 2+4 X in the primitive cell: Hall coefficients"], "doubts": ["Some of these results are doubtful; see the notes after them."], "with_the_phonons'_scattering": "Its phonons weren't calculated, so its stability is unchecked too.", "Hall_coefficient_at_295_K_for_assumed_scattering_1e-10_m3_C": {"r²SCAN": {"equal_mean_free_paths": {"field along a": -6.07, "field along b": 1.48, "field along c": 0.614, "mean": -1.32}, "equal_relaxation_times": {"field along a": -4.73, "field along b": 3.43, "field along c": -2.13, "mean": -1.14}}, "PBEsol": {"equal_mean_free_paths": {"field along a": -5.26, "field along b": 3.15, "field along c": 1.54, "mean": -0.192}, "equal_relaxation_times": {"field along a": -3.99, "field along b": 3.51, "field along c": -1.32, "mean": -0.602}}, "LAK": {"equal_mean_free_paths": {"field along a": -6.56, "field along b": 2.05, "field along c": 0.957, "mean": -1.19}, "equal_relaxation_times": {"field along a": -5.37, "field along b": 3.45, "field along c": -2.56, "mean": -1.49}}, "HSE06": {"equal_mean_free_paths": {"field along a": -6.31, "field along b": 1.85, "field along c": 0.654, "mean": -1.27}, "equal_relaxation_times": {"field along a": -5.58, "field along b": 3.87, "field along c": -2.51, "mean": -1.41}}, "r²SCAN with spin–orbit coupling": {"equal_mean_free_paths": {"field along a": -0.295, "field along b": 8.7, "field along c": 3.04, "mean": 3.81}, "equal_relaxation_times": {"field along a": 3.16, "field along b": 8.45, "field along c": 2.22, "mean": 4.61}}}, "its_mean_for_equal_paths": {"sign": "The methods disagree on its sign.", "range_across_methods_1e-10_m3_C": 5.13, "as_percent_of_their_mean_size": 330.0}, "from_that_mean": {"r²SCAN": {"sign": "as of electrons", "Hall_density_1e22_per_cm3": 4.71, "Hall_density_per_atom": 1.35, "Hall_mobility_for_each_nm_of_path_cm2_V_s": 0.502}, "LAK": {"sign": "as of electrons", "Hall_density_1e22_per_cm3": 5.26, "Hall_density_per_atom": 1.5, "Hall_mobility_for_each_nm_of_path_cm2_V_s": 0.442}, "HSE06": {"sign": "as of electrons", "Hall_density_1e22_per_cm3": 4.92, "Hall_density_per_atom": 1.41, "Hall_mobility_for_each_nm_of_path_cm2_V_s": 0.492}, "r²SCAN with spin–orbit coupling": {"sign": "as of holes", "Hall_density_1e22_per_cm3": 1.64, "Hall_density_per_atom": 0.468, "Hall_mobility_for_each_nm_of_path_cm2_V_s": 1.11}}, "by_band_in_r²SCAN_for_equal_paths": {"about": "The bands near the Fermi level, upwards in energy, but for those with next to no part. Two that a screw axis sticks together on a face of the zone count as one.", "bands": [{"percent_of_the_conductivity": 11.8, "part_of_the_mean_Hall_coefficient_1e-10_m3_C": 3.44}, {"percent_of_the_conductivity": 74.9, "part_of_the_mean_Hall_coefficient_1e-10_m3_C": 1.49}, {"percent_of_the_conductivity": 13.3, "part_of_the_mean_Hall_coefficient_1e-10_m3_C": -6.25}]}, "magnetoresistance": {"about": "The rise of the resistivity in a field, in % and to no finer than 0.001, for equal paths. It depends only on the field times the path. A mean is over fields and currents along x, y and z. These values have no lab check.", "transverse_mean": {"r²SCAN": {"100 T nm": 4.3, "1000 T nm": 76.0}, "PBEsol": {"100 T nm": 4.9, "1000 T nm": 81.0}, "LAK": {"100 T nm": 4.1, "1000 T nm": 74.0}, "HSE06": {"100 T nm": 4.5, "1000 T nm": 77.0}, "r²SCAN with spin–orbit coupling": {"100 T nm": 4.2, "1000 T nm": 81.0}}, "longitudinal_mean": {"r²SCAN": {"100 T nm": 2.1, "1000 T nm": 27.0}, "PBEsol": {"100 T nm": 2.4, "1000 T nm": 30.0}, "LAK": {"100 T nm": 1.9, "1000 T nm": 25.0}, "HSE06": {"100 T nm": 2.2, "1000 T nm": 28.0}, "r²SCAN with spin–orbit coupling": {"100 T nm": 1.3, "1000 T nm": 23.0}}, "in_r²SCAN_at_100_T_nm": {"field along x": {"current along x": 2.2, "current along y": 4.7, "current along z": 4.2}, "field along y": {"current along x": 4.3, "current along y": 2.1, "current along z": 3.9}, "field along z": {"current along x": 4.1, "current along y": 4.6, "current along z": 2.1}}}, "Fermi_surface": {"r²SCAN": {"rho_lambda_1e-16_ohm_m2": {"along a": 25.8, "along b": 28.5, "along c": 25.1, "mean": 26.4}, "mean_speed_1e5_m_s": 5.87, "ballistic_conductance_1e15_S_m2": {"(001)": 0.289, "(100)": 0.283, "(010)": 0.255, "(110)": 0.285, "(101)": 0.284, "(011)": 0.281, "(111)": 0.285}}, "PBEsol": {"rho_lambda_1e-16_ohm_m2": {"along a": 24.4, "along b": 27.6, "along c": 24.3, "mean": 25.4}, "mean_speed_1e5_m_s": 5.45, "ballistic_conductance_1e15_S_m2": {"(001)": 0.3, "(100)": 0.299, "(010)": 0.266, "(110)": 0.296, "(101)": 0.298, "(011)": 0.29, "(111)": 0.296}}, "LAK": {"rho_lambda_1e-16_ohm_m2": {"along a": 26.5, "along b": 29.3, "along c": 25.0, "mean": 26.8}, "mean_speed_1e5_m_s": 5.89, "ballistic_conductance_1e15_S_m2": {"(001)": 0.288, "(100)": 0.277, "(010)": 0.247, "(110)": 0.278, "(101)": 0.28, "(011)": 0.277, "(111)": 0.281}}, "HSE06": {"rho_lambda_1e-16_ohm_m2": {"along a": 24.9, "along b": 27.7, "along c": 25.0, "mean": 25.8}, "mean_speed_1e5_m_s": 6.61, "ballistic_conductance_1e15_S_m2": {"(001)": 0.292, "(100)": 0.291, "(010)": 0.262, "(110)": 0.293, "(101)": 0.291, "(011)": 0.286, "(111)": 0.292}}, "r²SCAN with spin–orbit coupling": {"rho_lambda_1e-16_ohm_m2": {"along a": 34.2, "along b": 28.5, "along c": 43.0, "mean": 34.2}, "mean_speed_1e5_m_s": 4.25, "ballistic_conductance_1e15_S_m2": {"(001)": 0.186, "(100)": 0.216, "(010)": 0.238, "(110)": 0.239, "(101)": 0.202, "(011)": 0.228, "(111)": 0.225}}}, "at_0_K": {"Hall_coefficient_1e-10_m3_C": {"r²SCAN": {"equal_mean_free_paths": {"field along a": -7.23, "field along b": 0.519, "field along c": 0.951, "mean": -1.92}, "equal_relaxation_times": {"field along a": -4.98, "field along b": 3.91, "field along c": -1.95, "mean": -1.01}}}, "largest_change_of_a_component_with_finer_meshes_and_sheets_in_r²SCAN": {"equal_mean_free_paths": {"1e-10_m3_C": 0.051, "percent_of_the_largest_component": 0.7}, "equal_relaxation_times": {"1e-10_m3_C": 0.034, "percent_of_the_largest_component": 0.7}}}, "copper_calculated_likewise": {"Hall_coefficient_at_295_K_1e-10_m3_C": {"with_the_phonons'_scattering": {"r²SCAN": -0.399, "PBEsol": -0.389, "RPBE": -0.477}, "equal_mean_free_paths": {"r²SCAN": -0.357, "PBEsol": -0.358, "LAK": -0.35, "HSE06": -0.375}, "equal_relaxation_times": {"r²SCAN": -0.452, "PBEsol": -0.453, "LAK": -0.444, "HSE06": -0.472}}, "transverse_magnetoresistance_at_100_T_nm_percent": {"r²SCAN": 0.027, "PBEsol": 0.027, "LAK": 0.027, "HSE06": 0.028}}, "structure_in_r²SCAN": {"conventional_cell": {"lengths_A": [10.3058, 8.2944, 10.6975], "angles_deg": [90.0, 90.0, 90.0]}, "primitive_vectors_A": [[5.1529, -4.1472, 0.0], [5.1529, 4.1472, 0.0], [0.0, 0.0, 10.6975]], "fractional_sites": [["Ca", 0.9167, 0.0833, 0.25], ["Ca", 0.0833, 0.9167, 0.75], ["Ca", 0.286, 0.286, 0.0], ["Ca", 0.714, 0.714, 0.5], ["Ca", 0.714, 0.714, 0.0], ["Ca", 0.286, 0.286, 0.5], ["Tl", 0.5227, 0.4773, 0.25], ["Tl", 0.4773, 0.5227, 0.75], ["Tl", 0.7962, 0.2038, 0.534], ["Tl", 0.2038, 0.7962, 0.034], ["Tl", 0.7962, 0.2038, 0.966], ["Tl", 0.2038, 0.7962, 0.466], ["Tl", 0.4495, 0.9791, 0.25], ["Tl", 0.5505, 0.0209, 0.75], ["Tl", 0.0209, 0.5505, 0.25], ["Tl", 0.9791, 0.4495, 0.75]]}, "notes_on_the_results": {"doubts": ["In HSE06 the program warned of a possible lower state, with a gap or unpaired spins, though true metals can get that warning too. None was searched for.", "For a field along at least one axis, the Hall coefficient's sign depends on the scattering.", "In r²SCAN its bands' parts of the mean Hall coefficient for equal paths nearly cancel, so unequal scattering could change even its sign."]}, "run_times": ["r²SCAN relaxation of the crystal, with a search for lower electronic states, in our DFT code (16 atoms): 419 s on 32 vCPUs (Intel Xeon).", "r²SCAN Fermi sheets at 295 K, with their orbits in a magnetic field, in our DFT code, in which at least one calculation stopped for want of memory: 500 s on 16 vCPUs (Intel Xeon).", "r²SCAN Fermi sheets at 295 K, with their orbits in a magnetic field, in our DFT code (16 atoms): 243 s on 16 vCPUs (Intel Xeon).", "r²SCAN Fermi sheets at 0 K, with their orbits in a magnetic field, in our DFT code, 2 runs (16 atoms): 111 to 170 s each on 16 vCPUs (AMD EPYC, AMD EPYC 9755).", "PBEsol Fermi sheets at 295 K, with their orbits in a magnetic field, in our DFT code, in which at least one calculation stopped for want of memory: 384 s on 16 vCPUs (Intel Xeon).", "PBEsol Fermi sheets at 295 K, with their orbits in a magnetic field, in our DFT code (16 atoms): 80 s on 16 vCPUs (AMD EPYC).", "LAK Fermi sheets at 295 K, with their orbits in a magnetic field, in our DFT code, in which at least one calculation stopped for want of memory: 571 s on 16 vCPUs (Intel Xeon).", "LAK Fermi sheets at 295 K, with their orbits in a magnetic field, in our DFT code (16 atoms): 107 s on 16 vCPUs (Intel Xeon).", "HSE06 Fermi sheets at 295 K, with their orbits in a magnetic field, in our DFT code, in which at least one calculation stopped for want of memory: 252 s on 16 vCPUs (Intel Xeon).", "HSE06 Fermi sheets at 295 K, with their orbits in a magnetic field, in our DFT code (16 atoms): 79 s on 16 vCPUs (AMD EPYC).", "r²SCAN with spin–orbit coupling Fermi sheets at 295 K, with their orbits in a magnetic field, in our DFT code, in which at least one calculation stopped for want of memory: 1,233 s on 16 vCPUs (Intel Xeon).", "r²SCAN with spin–orbit coupling Fermi sheets at 295 K, with their orbits in a magnetic field, in our DFT code (16 atoms): 292 s on 16 vCPUs (Intel Xeon).", "r²SCAN Fermi sheets at 295 K, for the sum over their triangles, in our DFT code (16 atoms): 1,070 s on 16 vCPUs (Intel Xeon).", "PBEsol Fermi sheets at 295 K, for the sum over their triangles, in our DFT code, 2 runs (16 atoms): 201 to 457 s each on 16 vCPUs (AMD EPYC, Intel Xeon).", "LAK Fermi sheets at 295 K, for the sum over their triangles, in our DFT code, 2 runs (16 atoms): 88 to 466 s each on 16 vCPUs (AMD EPYC).", "HSE06 Fermi sheets at 295 K, for the sum over their triangles, in our DFT code (16 atoms): 69 s on 16 vCPUs (AMD EPYC).", "r²SCAN with spin–orbit coupling Fermi sheets at 295 K, for the sum over their triangles, in our DFT code (16 atoms): 248 s on 16 vCPUs (AMD EPYC)."]}